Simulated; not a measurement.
{"formula": "Zr6O2N", "space_group": "Pnnm", "property": "plasma frequency and Fermi velocity", "method": {"name": "r²SCAN", "program": "The DFT code and BoltzTraP2 26.3.1", "known_error": "In our tests on 28 metals, its plasma frequencies missed the measured ones by 13% in the median and were mostly too high, most of all in the magnets Fe and FeSn, at 1.7 and 2.6 times the measured."}, "notes": ["BoltzTraP2 interpolated the bands from 855 irreducible k-points. The sums over the Fermi surface are at 300 K, without spin–orbit coupling. The plasma frequency is Drude's, unscreened. All electrons are taken to have one mean free path λ, which isn't calculated. Correlations that make electrons heavier are left out."], "values": {"plasma_frequency_eV": 2.49, "rms_fermi_velocity_1e5_m_per_s": 2.8, "resistivity_times_mean_free_path_1e-16_ohm_m2": 23.6, "lowest_plasma_frequency_eV": 2.14, "highest_plasma_frequency_eV": 3.01, "resistivity_times_mean_free_path_along_best_axis_1e-16_ohm_m2": 17.4, "resistivity_times_mean_free_path_along_worst_axis_1e-16_ohm_m2": 31.7}, "structure": {"cell": {"a": 5.187, "b": 5.664, "c": 9.808}, "sites": [["Zr", "4g", 0.2556, 0.1751, 0], ["Zr", "8h", 0.2484, 0.6602, 0.168], ["O", "4e", 0, 0, 0.161], ["N", "2c", 0, 0.5, 0]], "relaxed_in": "r²SCAN", "starting_structure": "a calculated one from the Alexandria database"}, "ground_state": {"method": "r²SCAN", "program": "dft", "energy_above_hull_meV_per_atom": 20, "magnetic_order": "none"}, "notes_on_the_results": {"notes": ["The plasma frequency is 3.01 eV along a, 2.24 along b and 2.14 along c, with a root mean square of 2.49.", "The resistivity times λ is 17.4 × 10⁻¹⁶ Ω m² along a, 26.4 along b and 31.7 along c, with a harmonic mean of 23.6."]}, "run_times": {"this_property": ["r²SCAN single point with band energies, 7 runs (18 atoms, 150 k-points): from 23 s (bands at 320 k-points) to 57 s (bands at 855 k-points) on 16 vCPUs, summing to 3.8 min.", "BoltzTraP2, band interpolation and Boltzmann transport, 4 runs (18 atoms, 8 bands): from 3 s (60 irreducible k-points) to 6 s (855 irreducible k-points) on 4 vCPUs (AMD EPYC), summing to 15 s.", "Together these used 62 vCPU-minutes."]}}